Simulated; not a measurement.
{"formula": "BiFeO3", "space_group": "P4mm", "property": "surface energy and band edges", "of": {"face": "(2 1 2)", "terminations": ["Fe, with O at 0.28 Å beneath it as cut", "O, with O at 0.08 Å and Bi at 0.17 Å beneath it as cut"]}, "method": {"name": "r²SCAN+U (U = 2.5 eV on Fe) on a slab", "program": "dft"}, "notes": ["The slab's two sides differ, so its energy and stress are their means, and any pair of numbers is in the order of the terminations.", "With a U, the d or f electrons at a face may have several states, and no other was sought.", "The slab is bare and stoichiometric. A learned potential (PET-OMat) chose its cut.", "The values leave out spin–orbit coupling.", "The remaining notes are on the crystal's structure and ground state.", "In our tests on oxides, the gap in r²SCAN with a U missed measured ones by 0.5 eV on average, and was about as often too wide as too narrow.", "With spin–orbit coupling a gap in r²SCAN+U is usually too narrow, so it needn't be nearer the real one than the gap without.", "r²SCAN+U can choose the wrong magnetic order, or give one to a crystal that really has none."], "caution": "Some of these results are doubtful; see the notes after them.", "structure": {"cell": {"a": 3.721, "c": 4.788}, "sites": [["Bi", "1a", 0, 0, 0], ["Fe", "1b", 0.5, 0.5, 0.4299], ["O", "1b", 0.5, 0.5, 0.8123], ["O", "2c", 0.5, 0, 0.2826]], "relaxed_in": "r²SCAN+U (U = 2.5 eV on Fe)", "starting_structure": "a calculated one from the Open Quantum Materials Database", "slab": {"atoms": 120, "thickness_A": 16.4, "surface_cell": {"a": 8.85, "b": 11.56, "gamma": 108.5}}}, "values": {"mean_surface_energy_J_per_m2": null, "ionisation_energy_eV": null, "electron_affinity_eV": null}, "ground_state": {"method": "r²SCAN+U", "program": "dft", "energy_above_hull_meV_per_atom": 19, "magnetic_order": "antiferromagnetic"}, "notes_on_the_results": {"notes": ["As cut, the slab has an electric field inside, from a polar cut or from charge that passes between its sides, and it wasn't relaxed. Another termination of this face needn't have one. Such a field tilts a slab's levels, and makes its energy depend on its thickness. So its figures are unreliable, and none is given as a value.", "The cut breaks 6.2 Bi–O (2.30 Å) and 6.2 Fe–O (1.99 Å) bonds per nm², besides 8.2 Bi–O (2.78 Å) contacts, for the two new faces together.", "The remaining notes are on the crystal's structure and ground state.", "Another structure of this formula, a measured one (COD 2102909) in space group R3c, lies 15 meV per atom below the crystal."], "on_the_method": {"known_error": "None applies, since it gives no value."}}, "run_times": {"this_property": ["The learned potential PET-OMat, first guess at the structure, which DFT may not use (10 atoms): 9 s on 4 vCPUs (Intel Xeon).", "The learned potential PET-OMat, screening and relaxations of candidate slabs, 5 runs (at most 96 atoms): from 51 s (1 face) to 4.3 min (12 faces) on 16 vCPUs, summing to 11 min.", "r²SCAN+U single point, 6 runs (spin-polarised, cell with vacuum): from 12 min (50 atoms, 96 k-points) to 3.2 h (120 atoms, 35 k-points) on 32 vCPUs, summing to 9.6 h.", "r²SCAN+U single point, 5 runs (spin-polarised): from 21 s (10 atoms, 81 k-points) to 55 s (10 atoms, 108 k-points) on 4 vCPUs, summing to 3.0 min.", "r²SCAN+U single point, 11 runs (spin-polarised): from 43 s (10 atoms, 1,728 k-points) to 45 min (60 atoms, 9 k-points, cell with vacuum) on 16 vCPUs, summing to 94 min.", "r²SCAN+U relaxation in a fixed cell, 2 runs (12 k-points, spin-polarised, cell with vacuum): 5.8 min (30 atoms, 8 steps) and 27 min (50 atoms, 24 steps) on 16 vCPUs.", "r²SCAN+U single point with band energies (50 atoms, 15 k-points, bands at 29 k-points, spin-polarised, cell with vacuum): 4.8 min on 16 vCPUs (AMD EPYC).", "r²SCAN+U single point with band energies (10 atoms, 54 k-points, bands at 1 k-point, spin-polarised): 13 s on 4 vCPUs (AMD EPYC).", "r²SCAN+U single point, with its SCF unconverged (60 atoms, 64 k-points, spin-polarised, cell with vacuum): 28 min on 32 vCPUs (Intel Xeon).", "HSE06 single point with band energies (10 atoms, 54 k-points, bands at 2 k-points, spin-polarised): 44 s on 16 vCPUs (AMD EPYC).", "Together these used 362 vCPU-hours.", "These runs were for 6 cuts of its faces together."]}}